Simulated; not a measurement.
{"material": "amorphous Zr₅₈Hf₂₃Sr₁₉ oxide", "family": "amorphous high-κ oxides", "design": {"base": "Zr", "second": "Sr", "second_percent": 19, "third": "Hf", "third_percent": 23, "fourth": null, "fourth_percent": 0, "nitrogen": 0}, "nominal_atomic_percent": {"Hf": 8.19, "O": 64.41, "Sr": 6.76, "Zr": 20.64}, "method": "One cell of this glass, which learned potentials quenched from the melt and DFT then relaxed. One cell's values scatter about the glass's. Springs kept the hot anions from pairing. So fast a quench leaves more disorder than a real glass has, and the composition may really crystallise or unmix. VASP then calculated the cells in r²SCAN+rVV10 at one k-point, without spin. A cell counts as relaxed if no force is over 0.15 eV/Å. A learned potential proposes how the ions follow a strain or a field, and directions in which it slides are pinned. That can leave one cell's modulus a fifth too high. The moduli are Voigt's averages, an upper bound. Neighbours are counted within 1.32 times the cation's usual distance to its three nearest anions, and their means are over the cations. The mean bond length averages each kind of bond's median. The formation energy is from the elements' crystals and molecules, whose runs had their own cutoff and k-meshes, with no correction. The electrons' responses are plain r²SCAN's. The spectrum is of independent electrons on a finer mesh, with the empty bands raised by HSE06's shift. Tauc's line is fitted where α is 30,000 to 200,000 per cm, and no gap is given where it ends well below the cells' lowest transitions. The index is at 633 nm, from ε∞ in a finite field, with that spectrum's dispersion.", "check_against_measurements": {"summary": "Against measurements on dense films and bulk glasses of oxides and oxynitrides, this method's mean error, and its root-mean-square error in a change, were: density 1% low and 5% (45 cases); Young's modulus 18% low and 21% (29 cases); index 1% high and 3% (34 cases); dielectric constant κ 3% low and 37% (76 cases); Tauc gap 13% low and 23% (31 cases, and 1 with no value). Over amorphous materials of all sorts, they were 1% high and 2% for 50 bond lengths, and 1% high and 13% for 53 coordination numbers. No formation energy or thermal conductivity was compared.", "properties": {"density": {"bar": "met", "least_change_taken_as_resolved": "12%"}, "Young's modulus": {"bar": "missed, with an error in a change of 21% (23% among films), against a bar of 11% and 64% for predicting no change", "least_change_taken_as_resolved": "26%"}, "refractive index": {"bar": "missed, with an error in a change of 4.1% among films, against a bar of 3.5% and 19% for predicting no change", "least_change_taken_as_resolved": "7%"}, "dielectric constant κ": {"bar": "missed, with an error in a change of 37% (45% among films), against a bar of 15% and 90% for predicting no change", "least_change_taken_as_resolved": "57%"}, "Tauc gap": {"bar": "missed, with an error in a change of 23%, against a bar of 9% and 39% for predicting no change", "least_change_taken_as_resolved": "26%"}, "mean bond length": {"bar": "missed, with an error in a change of 2.7% among films, against a bar of 2% and 22% for predicting no change", "least_change_taken_as_resolved": "4%"}, "mean coordination number": {"bar": "missed, with an error in a change of 13% (15% among films), against a bar of 10% and 69% for predicting no change", "least_change_taken_as_resolved": "17%"}}}, "known_limit": "In the comparison with measurements, five of nine films with much La or Zr had a calculated κ of 1.6 to 1.8 times the measured one, though two of LaLuO₃ had a third too little. So a rise in κ that comes from adding either may not be real.", "atoms_in_the_cell": {"Hf": 8, "O": 65, "Sr": 7, "Zr": 21}, "density_g_per_cm3": 6.07, "youngs_modulus_gpa": 117.412, "mean_coordination": 6.25, "mean_bond_length_angstrom": 2.209, "formation_energy_ev_per_atom": -3.621, "static_dielectric_constant": 19.795, "refractive_index": 2.074, "tauc_gap_ev": 5.287, "bulk_modulus_gpa": 106.969, "shear_modulus_gpa": 44.573, "electronic_dielectric_constant": 4.162, "hse06_gap_between_levels_at_gamma_ev": 4.577, "failures": [], "structure_from_the_learned_potential": {"cubic_cell_side_angstrom": 11.185, "positions_angstrom": {"Hf": [[1.022, 0.146, 6.452], [5.969, 5.277, 3.813], [3.914, 2.563, 3.555], [5.87, 8.331, 1.241], [0.547, 6.389, 2.432], [2.434, 8.854, 4.495], [9.583, 6.086, 4.908], [0.958, 7.842, 7.681]], "O": [[6.138, 4.364, 5.809], [1.886, 2.46, 3.214], [7.665, 1.57, 1.652], [1.941, 3.636, 5.804], [5.673, 6.797, 5.242], [6.009, 1.792, 10.796], [6.841, 10.378, 9.232], [3.167, 1.011, 10.535], [7.436, 4.048, 11.067], [3.83, 4.825, 3.877], [5.43, 2.29, 8.063], [10.133, 2.363, 3.031], [7.989, 1.798, 5.135], [2.321, 7.608, 5.976], [0.083, 1.366, 0.369], [10.511, 7.357, 6.292], [8.553, 1.445, 9.864], [8.536, 6.589, 9.444], [2.755, 3.715, 8.798], [5.682, 10.369, 0.694], [9.168, 10.368, 0.019], [10.494, 8.125, 8.747], [0.553, 5.361, 4.291], [6.515, 10.44, 5.357], [8.222, 2.964, 7.727], [1.643, 9.753, 7.619], [5.569, 5.034, 1.597], [1.145, 10.267, 10.201], [1.896, 5.123, 1.65], [5.892, 7.794, 10.393], [6.809, 7.997, 7.567], [4.45, 10.457, 7.503], [2.474, 1.263, 7.427], [9.25, 9.667, 6.757], [0.016, 4.044, 10.101], [4.152, 2.527, 1.434], [7.499, 7.123, 1.0], [6.192, 4.933, 8.886], [10.395, 7.564, 3.613], [3.734, 9.517, 9.923], [8.271, 5.851, 6.696], [10.227, 5.616, 1.494], [2.574, 10.956, 5.085], [8.239, 7.846, 4.931], [0.617, 7.947, 1.038], [10.015, 4.126, 5.608], [4.457, 7.158, 8.175], [11.09, 0.768, 8.214], [2.387, 7.224, 3.324], [4.358, 1.978, 5.451], [1.858, 7.391, 9.555], [4.405, 0.639, 3.153], [0.012, 1.474, 5.379], [0.567, 9.694, 5.001], [2.556, 10.329, 1.505], [4.37, 9.235, 4.549], [5.422, 7.149, 2.861], [5.952, 3.186, 3.319], [3.924, 5.072, 6.872], [8.009, 5.107, 4.028], [1.431, 5.832, 7.524], [3.608, 5.432, 10.845], [3.802, 7.882, 0.967], [9.549, 10.595, 3.427], [7.045, 9.24, 2.651]], "Sr": [[2.097, 3.225, 11.138], [9.269, 8.523, 1.618], [0.719, 0.385, 2.612], [7.916, 0.377, 7.269], [9.748, 3.325, 0.661], [0.197, 3.401, 7.894], [10.826, 6.312, 10.399]], "Zr": [[5.386, 8.984, 8.748], [8.595, 1.18, 3.377], [6.146, 3.079, 1.276], [6.363, 8.604, 4.411], [3.756, 2.967, 7.218], [7.042, 6.081, 10.539], [4.579, 11.108, 5.51], [2.169, 8.806, 0.057], [6.885, 2.986, 9.241], [3.107, 5.771, 8.915], [4.097, 0.37, 1.082], [5.934, 6.076, 7.088], [7.382, 0.149, 10.908], [8.857, 7.672, 7.638], [8.003, 3.673, 5.894], [10.602, 0.257, 10.138], [9.816, 9.186, 4.93], [2.469, 5.587, 5.401], [3.698, 5.982, 1.676], [0.397, 3.179, 4.424], [2.783, 11.018, 8.977]]}}, "structure_relaxed_by_dft": {"cubic_cell_side_angstrom": 11.098, "positions_angstrom": {"Hf": [[1.272, 0.149, 6.354], [6.051, 5.22, 3.74], [3.709, 2.726, 3.663], [5.77, 8.298, 1.055], [0.644, 6.336, 2.449], [2.473, 8.975, 4.106], [9.605, 6.055, 4.78], [0.986, 7.745, 7.517]], "O": [[6.167, 4.366, 5.724], [1.76, 2.207, 3.13], [7.486, 1.484, 1.707], [2.287, 3.52, 5.402], [5.701, 6.796, 5.105], [5.931, 1.781, 10.683], [6.729, 10.107, 9.392], [2.831, 0.975, 10.828], [7.39, 3.974, 10.991], [3.91, 4.85, 3.724], [5.596, 2.211, 7.908], [9.897, 2.15, 3.286], [7.927, 1.776, 5.326], [2.19, 7.718, 5.72], [10.976, 1.468, 0.416], [10.425, 7.366, 6.224], [8.394, 1.266, 9.702], [8.39, 6.425, 9.32], [2.735, 3.631, 8.684], [5.319, 10.327, 0.68], [9.013, 10.32, 0.226], [10.468, 7.989, 8.695], [0.627, 5.278, 4.283], [6.77, 10.574, 4.728], [8.393, 3.162, 7.807], [1.546, 9.695, 7.62], [5.621, 5.013, 1.518], [0.914, 10.131, 10.459], [1.923, 5.008, 1.667], [5.656, 7.615, 10.222], [6.757, 7.955, 7.501], [5.117, 10.321, 7.069], [2.746, 1.141, 7.433], [9.089, 9.589, 6.75], [10.988, 4.031, 10.134], [4.002, 2.584, 1.532], [7.463, 7.144, 0.834], [6.024, 4.873, 8.772], [10.634, 7.62, 3.657], [3.48, 9.561, 9.645], [8.233, 5.909, 6.532], [10.09, 5.579, 1.753], [2.761, 10.87, 5.084], [8.294, 7.808, 4.5], [0.611, 7.774, 0.979], [10.018, 4.165, 5.618], [4.331, 7.16, 7.956], [0.361, 0.828, 8.504], [2.527, 7.064, 3.28], [4.484, 2.002, 5.397], [1.833, 7.218, 9.438], [4.482, 0.781, 3.21], [0.147, 1.675, 5.787], [0.619, 9.888, 4.813], [2.448, 10.036, 2.12], [4.445, 9.204, 4.293], [5.507, 7.127, 2.718], [5.925, 3.161, 3.322], [3.966, 5.026, 6.763], [8.062, 5.01, 3.949], [1.517, 5.761, 7.284], [3.61, 5.374, 10.737], [3.709, 7.837, 0.94], [9.373, 10.451, 3.451], [6.982, 9.312, 2.343]], "Sr": [[1.986, 3.247, 11.091], [9.185, 8.408, 1.736], [0.358, 0.287, 2.444], [7.481, 0.21, 7.28], [9.557, 3.35, 0.972], [0.082, 3.379, 7.898], [10.569, 6.254, 10.404]], "Zr": [[5.223, 8.949, 8.587], [8.126, 0.915, 3.558], [5.987, 2.996, 1.291], [6.398, 8.542, 4.119], [3.874, 2.917, 7.131], [6.871, 5.962, 10.449], [4.777, 11.091, 5.224], [2.106, 8.549, 10.994], [6.936, 2.947, 9.185], [3.16, 5.656, 8.79], [3.809, 0.306, 1.391], [5.912, 6.076, 6.966], [7.176, 0.105, 10.991], [8.787, 7.6, 7.642], [8.038, 3.671, 5.922], [10.312, 0.323, 10.162], [9.838, 9.149, 4.964], [2.52, 5.677, 5.274], [3.719, 5.902, 1.67], [0.356, 3.067, 4.403], [2.285, 0.049, 9.175]]}}, "run_times": ["melt and quench on the learned potential PET-MAD-S 1.6 (with VASP's single points, to correct its pressure), 6 runs (99 to 101 atoms): 6,477 to 11,753 s each on 4 vCPUs (AMD EPYC).", "r²SCAN+rVV10 relaxation in VASP, 6 runs (99 to 101 atoms): 323 to 3,566 s each on 16 vCPUs (AMD EPYC, Intel Xeon).", "r²SCAN response to a field in VASP, 4 runs (99 to 101 atoms): 1,169 to 3,032 s each on 16 vCPUs (AMD EPYC, Intel Xeon).", "r²SCAN+rVV10 force constants in VASP, 4 runs (99 to 101 atoms): 620 to 1,246 s each on 16 vCPUs (AMD EPYC, Intel Xeon).", "r²SCAN+rVV10 elastic constants in VASP, 5 runs (99 to 101 atoms): 1,010 to 2,084 s each on 16 vCPUs (AMD EPYC, Intel Xeon).", "HSE06 levels in VASP, 4 runs (99 to 101 atoms): 384 to 724 s each on 16 vCPUs (AMD EPYC).", "r²SCAN optical spectrum in VASP, 4 runs (99 to 101 atoms): 517 to 1,488 s each on 16 vCPUs (AMD EPYC, Intel Xeon).", "r²SCAN+rVV10 elastic constants in VASP, with no result: 1,451 s on 16 vCPUs (Intel Xeon)."]}